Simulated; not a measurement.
{"formula": "MgZn2O3", "space_group": "Imm2", "property": "orbital make-up of the electronic states", "method": {"name": "r²SCAN, with Löwdin's projections of the states", "program": "our DFT code", "known_error": "In our tests on 61 crystals, our DFT code and VASP agreed within 0.05 eV on a centre and 1 point on a share nine times in ten, but another choice of orbitals often changes a share by 10 to 60% of itself, and typically moves a centre by 0.1 eV, or by 0.3 for an early metal's d and 0.7 for a metal's p."}, "notes": ["Our DFT code projects the states on free atoms' orbitals, made orthogonal by Löwdin's method, and our own script averages over energy, so counts and shares are approximate.", "A shell's centre is the mean energy of the middle 80% of its filled states, over all its element's atoms, and its marks are the means around their 10% and 90% points. Its count includes its share of the bonds, so a formally empty shell has one too.", "What a shell has below the lowest energy that is counted, as in the 2s bands of N, O and F, is left out, so its count can be short.", "In our tests against measurement (in arXiv:1505.05245 and arXiv:2007.11150), r²SCAN put the d states of Zn and Cd 1.6 to 3.2 eV too high.", "Energies are from the valence-band top, and states are counted down to −12 eV, or −17 for Zn 3d. A shell may have gaps between its marks, so its centre is a mean and needn't be a level. Weight in a distant band can pull a mark far out, and the centre too.", "The shares of the highest filled and the lowest empty state are means over any states that are degenerate with them. Those within 0.3 eV can differ, since a flatter band nearby can outweigh that state.", "The remaining notes are on the crystal's structure and ground state.", "The gap of an oxide of Zn, Cd, In or tetravalent Sn in r²SCAN is often half the real one."], "caution": "Some of these results are doubtful; see the notes after them.", "structure": {"cell": {"a": 3.231, "b": 9.661, "c": 4.536}, "sites": [["Mg", "2a", 0, 0, 0], ["Zn", "4d", 0, 0.3334, 0.0038], ["O", "2b", 0, 0.5, 0.2558], ["O", "4d", 0, 0.1656, 0.252]], "relaxed_in": "r²SCAN", "starting_structure": "a calculated one from the Alexandria database"}, "values": {"filled_shells": {"Zn 3d": {"electrons_per_atom": 9.9, "centre_eV": -4.37, "lower_mark_eV": -5.4, "upper_mark_eV": -1.9}, "O 2p": {"electrons_per_atom": 5.4, "centre_eV": -2.56, "lower_mark_eV": -5.3, "upper_mark_eV": -0.6}}, "shares_within_0.3_eV_of_the_valence_band_top_percent": {"O 2p": 77, "Zn 3d": 21, "the rest": 2}, "shares_within_0.3_eV_of_the_conduction_band_bottom_percent": {"O 2p": 7, "the rest": 92}, "shares_of_the_highest_filled_state_percent": {"O 2p": 77, "Zn 3d": 22, "the rest": 1}, "shares_of_the_lowest_empty_state_percent": {"O 2p": 2, "the rest": 98}}, "ground_state": {"method": "r²SCAN", "program": "our DFT code", "energy_above_hull_meV_per_atom": 47, "magnetic_order": "none"}, "notes_on_the_results": {"notes": ["The rest of the states lies in shells that aren't named, such as most elements' outer s, or in no orbital, as between the atoms. At the conduction-band bottom it is so large that the named shells are a poor description. Most metals' empty p shells aren't projected on, so their neighbours' counts and shares take in part of that weight."]}, "run_times": {"this_property": ["Our DFT code, r²SCAN single point with density of states (6 atoms, 8×8×8 k-mesh, 18×18×18 k-mesh for the density of states): 9 s on 16 vCPUs (AMD EPYC)."]}}